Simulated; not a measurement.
{"formula": "RhIrPt6", "space_group": "C2/m", "property": "plasma frequency and Fermi velocity", "method": {"name": "r²SCAN", "program": "The DFT code and BoltzTraP2 26.3.1", "known_error": "In our tests on 28 metals, its plasma frequencies missed the measured ones by 13% in the median and were mostly too high, most of all in the magnets Fe and FeSn, at 1.7 and 2.6 times the measured."}, "notes": ["These are the figures of the magnetic order that is given, and can change much with that order.", "The remaining notes are on the crystal's structure and ground state.", "The magnetic orders were compared without spin–orbit coupling, which is strong on Rh, and can change which is lowest.", "r²SCAN can give a metal moments that are too large, or that the real one lacks, and can choose the wrong order."], "caution": "Some of these results are doubtful; see the notes after them.", "values": {"plasma_frequency_eV": null, "rms_fermi_velocity_1e5_m_per_s": null, "resistivity_times_mean_free_path_1e-16_ohm_m2": null, "spin_polarisation_of_current_percent": null}, "structure": {"cell": {"a": 8.769, "b": 3.911, "c": 7.81, "beta": 116.44}, "sites": [["Rh", "2a", 0, 0, 0], ["Ir", "2c", 0, 0, 0.5], ["Pt", "4i", 0.2498, 0, 0.3748], ["Pt", "4i", 0.2498, 0, 0.8752], ["Pt", "4i", 0.4996, 0, 0.2506]], "relaxed_in": "r²SCAN", "starting_structure": "a calculated one from the Alexandria database"}, "ground_state": {"method": "r²SCAN", "program": "dft", "energy_above_hull_meV_per_atom": 35, "magnetic_order": "ferromagnetic"}, "notes_on_the_results": {"notes": ["The sums over the Fermi surface are at 300 K, without spin–orbit coupling. The plasma frequency is Drude's, unscreened. All electrons are taken to have one mean free path λ, which isn't calculated. Correlations that make electrons heavier are left out. The figures below failed a check, so they are only a guide, and aren't given as values.", "The plasma frequency is 6.22 eV along c, 6.17 along b and 5.14 normal to the bc plane, with a root mean square of 5.86. The root-mean-square velocity is 3.86 × 10⁵ m/s.", "The resistivity times λ is 5.85 × 10⁻¹⁶ Ω m² along b, 5.86 along c and 7.78 normal to the bc plane, with a harmonic mean of 6.38.", "The mean plasma frequency is 3.86 eV for the majority spin and 4.42 eV for the minority spin, which add in squares. In these sums the two spins have 0.76 and 0.56 states per eV and atom, with root-mean-square velocities of 3.34 and 4.46 × 10⁵ m/s. With one relaxation time, the current's spin polarisation is 13%, in favour of the minority spin.", "These figures aren't quite converged: between the two densest k-meshes that were used, the lowest, the middle and the highest plasma frequency differ by 0.12, 0.24 and 0.28 eV, and their root mean square by 4%.", "These figures fail our check of the slopes at some points, where the interpolated ones are about 6% too shallow."]}, "run_times": {"this_property": ["r²SCAN single point with band energies, 36 runs (8 atoms, 800 k-points, spin-polarised): from 24 s (bands at 532 k-points) to 49 s (bands at 454 k-points) on 16 vCPUs (AMD EPYC), summing to 22 min.", "BoltzTraP2, band interpolation and Boltzmann transport, 3 runs (8 atoms): from 15 s (20 bands, 163 irreducible k-points) to 29 s (22 bands, 1,363 irreducible k-points) on 4 vCPUs (AMD EPYC), summing to 64 s.", "BoltzTraP2, band interpolation and Boltzmann transport, 2 runs (8 atoms, 22 bands): 70 s (3,727 irreducible k-points) and 6.5 min (10,918 irreducible k-points) on 32 vCPUs (AMD EPYC).", "Together these used 9.9 vCPU-hours."]}}